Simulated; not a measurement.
{"material": "amorphous SiO₂/largely crystalline HfO₂ with an oxide layer of 75% Sr and 25% Y", "family": "dipole layers between amorphous silica and largely crystalline hafnia", "design": {"dopant": "Y", "codopant": "Sr", "share": 75}, "added_cations_1e14_per_cm2": {"Sr": 5.44, "Y": 1.81}, "method": "Learned potentials made this structure. NEP89 quenched the two films, and PET-MAD relaxed them, and then, with every mass set to 25 u, melted the middle of the stack at 5000 K, held it at 3200 K for 4.5 ps, cooled it to 1400 K in 9 ps and then to 100 K, and relaxed it. r²SCAN at 500 eV (PAW, Γ point, dipole correction) then relaxed it for up to 12 steps, towards 0.12 eV/Å. Atoms tagged 0 stayed where the potentials put them, and those tagged 2 moved as one body. The undoped stacks' and crystalline oxides' values were calculated beforehand in the DFT code, with the same PAW files. A threshold shift is the vacuum step of a blank, which is the same stack with a layer of HfO₂, less this stack's.", "check_against_measurements": "This method missed its check: for six elements, differences between mean shifts were 0.32 V off, where 0.25 was allowed and predicting no change gives 0.44. That supports a large change's direction, and not its size. The other quantities are unchecked. Measured with Sr alone, in other stacks: the most negative of five caps of unknown dose (Kirsch et al., Applied Physics Letters, 2008), whose shifts were 0.25 to 0.6 V in size (Sivasubramani et al., VLSI Symposium 2007). Measured with Y alone, in other stacks: −0.14 V for 0.1 nm of its oxide, and −0.22 V for 0.7 nm (Zheng et al., IEEE Transactions on Electron Devices, 2022).", "limits": "There is no silicon channel, gate metal or fixed charge, and the layer was put at the interface by hand. The potentials have no explicit long-range electrostatics. PET-MAD's energies favour large dipoles more than r²SCAN's do, so it probably exaggerates differences between layers. The slab's free faces can set its gap. The melt's height is fixed by an assumed volume for each oxide, which the added thickness mostly repeats.", "note": "This is one small glass. Its step scatters from glass to glass by 0.6 to 1.2 V, depending on the layer, so only the mean of many is a prediction. A state's shares are as the DFT code divides it among the atoms, and another division would give other shares.", "zero_of_the_shifts": "The blank only adds HfO₂ to HfO₂, which should shift nothing, yet its vacuum step lies 0.26 ± 0.05 V from that of the stack with no layer, for an unknown cause. So the zero of these shifts is unsure by about that much, and those from the blank were mostly more negative than the measured ones.", "threshold_shift_of_all_cells_V": {"mean": -1.021, "standard_error": 0.069, "cells": 126, "mean_from_the_stack_with_no_layer": -0.76}, "r2SCAN": {"vacuum_step_hafnia_less_silica_eV": -0.295, "slab_gap_eV": 4.083, "highest_filled_state_shares": {"O": 0.95, "Si": 0.0, "Hf": 0.04, "Sr": 0.0, "Y": 0.0}, "lowest_empty_state_shares": {"O": 0.64, "Si": 0.12, "Hf": 0.05, "Sr": 0.14, "Y": 0.06}, "threshold_shift_V": -1.395, "largest_force_left_eV_per_angstrom": 0.117, "dopants": {"Sr": {"effective_coordination_number": 5.52, "oxygen_bond_angstrom": 2.532, "share_of_its_oxygens_on_Si": 0.59, "share_of_its_oxygens_on_Hf": 0.52}, "Y": {"effective_coordination_number": 5.46, "oxygen_bond_angstrom": 2.263, "share_of_its_oxygens_on_Si": 0.58, "share_of_its_oxygens_on_Hf": 0.5}}, "Si_O_Si_bridges": 41, "oxygens_on_one_Si": 14, "O_O_bonds": 0}, "structure_from_the_learned_potentials": {"cell_angstrom": [10.5, 10.5, 29.0], "elements": "O O O O O O O O O Si O O Si Si O Si Si Si O O O O O O O Si O O O O O Si O O O O O O O O O O Si Si Si O Si O O O Si O O O Si Si O O Si Si Si O Si O Si Si O O Si O Si Si O Hf O O O O O O O Hf Hf O O O Hf Hf O Hf O O O Hf Hf O Hf O O O Hf O O O O O O Hf O O O O Hf O O Hf O Hf Hf O O O O Hf O Hf O O O O O Hf O Hf Hf O Hf Hf O Hf O Hf O O O Sr O O O Sr O Sr O Y Sr Y O O Sr Sr O", "tags": "10010001001010111010110111011000110111100011001000000010111011111011000022212112122111212112221111111212121121222111112212211211122222122122212211111111111111111", "positions_angstrom": [[3.971, 0.406, 9.745], [7.977, 2.748, 6.848], [0.426, 9.484, 7.43], [3.218, 7.417, 14.97], [2.584, 2.646, 5.721], [4.185, 0.449, 6.182], [9.515, 9.741, 5.244], [1.776, 5.814, 9.97], [2.039, 4.202, 7.747], [7.746, 1.691, 8.044], [0.122, 10.45, 12.322], [6.371, 1.012, 7.587], [2.64, 1.272, 9.417], [0.568, 9.525, 5.804], [5.89, 5.48, 16.337], [5.353, 5.222, 9.683], [1.54, 5.342, 11.532], [9.56, 9.828, 8.218], [7.505, 0.351, 11.783], [1.297, 8.131, 5.307], [8.545, 6.051, 10.132], [1.421, 0.667, 10.278], [8.597, 4.931, 5.607], [8.292, 6.126, 12.813], [7.367, 2.044, 9.594], [3.657, 3.237, 11.278], [0.085, 3.268, 6.219], [4.138, 8.484, 10.593], [5.857, 6.531, 10.577], [8.351, 9.051, 7.463], [9.152, 0.88, 8.048], [5.559, 10.349, 6.84], [4.189, 2.151, 12.28], [10.153, 7.637, 11.496], [2.138, 6.81, 7.482], [3.022, 2.749, 9.854], [9.844, 9.77, 9.819], [7.473, 2.928, 12.219], [10.459, 5.069, 11.78], [9.245, 4.48, 8.191], [2.243, 1.184, 7.873], [7.773, 6.522, 7.558], [9.292, 6.341, 11.573], [6.973, 9.937, 12.989], [9.147, 3.828, 6.682], [1.614, 5.299, 5.424], [7.186, 4.462, 16.14], [8.038, 7.598, 5.221], [1.598, 0.23, 5.471], [6.657, 4.666, 8.818], [1.607, 3.85, 6.229], [4.051, 5.562, 8.74], [10.165, 6.702, 6.587], [6.602, 9.758, 5.7], [7.872, 1.861, 11.145], [1.216, 6.734, 6.147], [2.392, 4.045, 11.925], [8.084, 9.323, 13.994], [4.875, 9.616, 9.588], [2.69, 1.112, 6.304], [5.687, 8.031, 11.082], [2.183, 6.511, 12.518], [10.383, 0.47, 10.838], [6.347, 9.237, 10.196], [1.863, 6.99, 14.094], [8.066, 5.465, 8.738], [4.867, 4.227, 10.841], [9.512, 1.81, 10.886], [8.619, 6.443, 6.185], [5.19, 9.317, 8.072], [2.451, 5.576, 8.495], [8.099, 9.102, 5.851], [5.656, 3.81, 21.962], [4.186, 7.311, 23.349], [2.891, 2.064, 23.724], [7.147, 5.646, 20.129], [5.333, 9.06, 23.774], [4.594, 6.91, 18.669], [7.225, 3.835, 17.703], [8.186, 3.812, 21.772], [5.925, 8.822, 16.362], [6.773, 5.56, 22.252], [1.522, 2.063, 22.249], [9.383, 1.47, 18.808], [2.13, 5.493, 20.013], [2.114, 7.306, 17.65], [1.523, 9.062, 22.247], [10.245, 0.174, 17.522], [0.084, 2.06, 23.776], [2.871, 0.121, 19.57], [6.58, 0.208, 18.22], [2.892, 9.065, 23.722], [2.89, 5.566, 23.723], [4.186, 0.31, 23.352], [2.184, 1.874, 16.247], [1.73, 2.023, 20.19], [2.831, 3.565, 19.523], [3.352, 3.11, 15.199], [7.162, 7.365, 18.152], [6.962, 9.033, 20.158], [5.548, 8.813, 18.495], [2.936, 7.312, 21.764], [9.727, 6.141, 19.051], [5.331, 5.56, 23.774], [3.743, 9.565, 17.764], [8.141, 5.563, 23.728], [6.969, 2.056, 20.047], [5.797, 2.269, 18.363], [0.406, 3.813, 21.962], [4.729, 4.094, 18.728], [0.407, 7.313, 21.961], [0.085, 9.062, 23.774], [9.437, 7.312, 23.354], [0.327, 1.434, 15.734], [1.692, 0.593, 17.908], [6.076, 5.616, 18.468], [2.872, 0.208, 15.372], [6.722, 0.031, 15.995], [4.185, 3.81, 23.352], [8.186, 0.312, 21.77], [9.298, 9.288, 18.903], [8.142, 2.064, 23.729], [8.188, 7.311, 21.77], [2.571, 8.955, 16.247], [4.217, 9.08, 20.042], [6.774, 2.062, 22.254], [1.615, 9.029, 20.088], [5.599, 1.68, 16.431], [4.107, 1.723, 19.217], [2.936, 0.312, 21.766], [5.658, 0.312, 21.962], [9.439, 0.311, 23.353], [0.408, 0.312, 21.958], [1.521, 5.564, 22.248], [2.772, 7.416, 19.543], [5.333, 2.061, 23.779], [6.774, 9.062, 22.252], [8.042, 0.292, 19.693], [5.66, 7.311, 21.961], [9.436, 3.811, 23.356], [8.142, 9.064, 23.727], [8.476, 7.441, 19.67], [2.934, 3.812, 21.768], [0.083, 5.562, 23.777], [2.08, 3.464, 17.698], [10.347, 6.703, 16.813], [6.941, 3.482, 14.911], [8.669, 0.084, 16.234], [1.162, 8.439, 13.93], [6.943, 7.116, 14.596], [6.058, 0.328, 14.022], [9.169, 3.826, 19.571], [8.486, 5.358, 15.83], [10.214, 10.036, 14.391], [1.644, 8.67, 11.393], [5.133, 2.382, 14.18], [0.51, 9.11, 16.374], [6.098, 8.514, 12.586], [9.086, 3.999, 13.65], [3.243, 5.273, 16.362], [1.137, 5.832, 14.924]]}, "structure_after_r2SCAN": {"cell_angstrom": [10.5, 10.5, 29.0], "elements": "O O O O O O O O O Si O O Si Si O Si Si Si O O O O O O O Si O O O O O Si O O O O O O O O O O Si Si Si O Si O O O Si O O O Si Si O O Si Si Si O Si O Si Si O O Si O Si Si O Hf O O O O O O O Hf Hf O O O Hf Hf O Hf O O O Hf Hf O Hf O O O Hf O O O O O O Hf O O O O Hf O O Hf O Hf Hf O O O O Hf O Hf O O O O O Hf O Hf Hf O Hf Hf O Hf O Hf O O O Sr O O O Sr O Sr O Y Sr Y O O Sr Sr O", "tags": "10010001001010111010110111011000110111100011001000000010111011111011000022212112122111212112221111111212121121222111112212211211122222122122212211111111111111111", "positions_angstrom": [[3.868, 0.265, 9.77], [7.977, 2.748, 6.848], [0.426, 9.484, 7.43], [3.57, 7.111, 14.848], [2.584, 2.646, 5.721], [4.185, 0.449, 6.182], [9.515, 9.741, 5.244], [1.763, 5.782, 9.942], [2.039, 4.202, 7.747], [7.746, 1.691, 8.044], [0.237, 10.361, 12.314], [6.371, 1.012, 7.587], [2.653, 1.271, 9.409], [0.568, 9.525, 5.804], [6.234, 4.896, 16.189], [5.353, 5.206, 9.673], [1.627, 5.209, 11.482], [9.56, 9.828, 8.218], [7.7, 0.107, 11.755], [1.297, 8.131, 5.307], [8.618, 6.052, 10.107], [1.389, 0.806, 10.27], [8.597, 4.931, 5.607], [8.327, 5.798, 12.76], [7.39, 1.956, 9.622], [3.761, 3.149, 11.253], [0.085, 3.268, 6.219], [4.179, 8.366, 10.592], [5.951, 6.506, 10.475], [8.351, 9.051, 7.463], [9.152, 0.88, 8.048], [5.559, 10.349, 6.84], [4.321, 2.04, 12.202], [10.108, 7.58, 11.665], [2.138, 6.81, 7.482], [3.227, 2.706, 9.767], [9.882, 9.77, 9.82], [7.275, 2.636, 12.275], [10.542, 4.998, 11.718], [9.245, 4.48, 8.191], [2.243, 1.184, 7.873], [7.773, 6.522, 7.558], [9.333, 6.225, 11.588], [7.192, 9.664, 12.96], [9.147, 3.828, 6.682], [1.614, 5.299, 5.424], [7.6, 3.947, 16.051], [8.038, 7.598, 5.221], [1.598, 0.23, 5.471], [6.657, 4.666, 8.818], [1.607, 3.85, 6.229], [4.051, 5.562, 8.74], [10.165, 6.702, 6.587], [6.602, 9.758, 5.7], [7.844, 1.67, 11.172], [1.216, 6.734, 6.147], [2.397, 3.85, 11.832], [8.284, 9.054, 13.979], [4.846, 9.544, 9.595], [2.69, 1.112, 6.304], [5.755, 7.966, 11.044], [2.399, 6.348, 12.375], [10.414, 0.455, 10.879], [6.331, 9.244, 10.196], [2.193, 6.781, 13.981], [8.066, 5.465, 8.738], [4.882, 4.271, 10.886], [9.5, 1.781, 11.024], [8.619, 6.443, 6.185], [5.19, 9.317, 8.072], [2.451, 5.576, 8.495], [8.099, 9.102, 5.851], [6.085, 3.266, 21.858], [4.616, 6.767, 23.245], [3.32, 1.52, 23.62], [7.533, 5.15, 20.008], [5.762, 8.517, 23.671], [4.974, 6.409, 18.479], [7.654, 3.37, 17.627], [8.615, 3.268, 21.668], [6.301, 8.426, 16.254], [7.202, 5.017, 22.149], [1.951, 1.52, 22.145], [9.813, 0.951, 18.783], [2.546, 4.97, 19.909], [2.476, 6.867, 17.551], [1.952, 8.519, 22.143], [10.632, -0.304, 17.454], [0.513, 1.517, 23.672], [3.278, -0.393, 19.471], [6.974, -0.272, 18.119], [3.321, 8.522, 23.618], [3.319, 5.023, 23.619], [4.615, -0.233, 23.248], [2.594, 1.441, 16.128], [2.137, 1.484, 20.076], [3.25, 3.038, 19.441], [3.69, 2.738, 15.075], [7.554, 6.846, 18.0], [7.366, 8.5, 20.042], [5.954, 8.316, 18.381], [3.365, 6.769, 21.661], [10.112, 5.63, 18.934], [5.76, 5.016, 23.671], [4.163, 9.124, 17.686], [8.57, 5.02, 23.624], [7.392, 1.531, 19.964], [6.185, 1.789, 18.315], [0.835, 3.269, 21.859], [5.145, 3.599, 18.697], [0.836, 6.769, 21.858], [0.514, 8.518, 23.671], [9.866, 6.768, 23.251], [0.726, 0.992, 15.653], [2.107, 0.049, 17.766], [6.464, 5.109, 18.344], [3.3, -0.208, 15.28], [7.068, -0.336, 15.916], [4.614, 3.266, 23.249], [8.616, -0.232, 21.666], [9.675, 8.765, 18.766], [8.572, 1.52, 23.626], [8.617, 6.767, 21.666], [2.922, 8.598, 16.211], [4.628, 8.536, 19.931], [7.203, 1.519, 22.151], [2.029, 8.511, 19.981], [5.912, 1.278, 16.396], [4.52, 1.216, 19.179], [3.365, -0.231, 21.662], [6.087, -0.231, 21.858], [9.868, -0.233, 23.249], [0.837, -0.232, 21.854], [1.95, 5.02, 22.145], [3.181, 6.896, 19.434], [5.762, 1.517, 23.675], [7.203, 8.518, 22.148], [8.437, -0.232, 19.596], [6.089, 6.767, 21.857], [9.865, 3.268, 23.252], [8.571, 8.521, 23.623], [8.849, 6.906, 19.56], [3.363, 3.269, 21.664], [0.512, 5.019, 23.673], [2.512, 2.98, 17.608], [10.663, 6.298, 16.715], [7.457, 2.852, 14.909], [9.03, -0.275, 16.181], [1.529, 8.243, 13.793], [7.125, 6.746, 14.616], [6.265, 0.03, 13.974], [9.589, 3.303, 19.474], [8.821, 4.93, 15.68], [10.472, 9.703, 14.359], [1.66, 8.539, 11.331], [5.509, 2.101, 14.025], [0.837, 8.656, 16.255], [6.299, 8.288, 12.532], [9.264, 3.66, 13.439], [3.544, 4.881, 16.235], [1.451, 5.605, 14.77]]}, "run_times": ["melt and quench of 2 cells with the learned potential PET-MAD, 64 runs (161 atoms): 2,506 to 7,075 s each on 4 vCPUs (AMD EPYC, Intel Xeon).", "r²SCAN relaxation, 128 runs (161 atoms): 135 to 1,122 s each on 16 vCPUs (AMD EPYC, Intel Xeon).", "HSE06 single point, 4 runs (161 atoms): 545 to 1,214 s each on 16 vCPUs (AMD EPYC, Intel Xeon)."]}